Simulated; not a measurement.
{"formula": "Rb2PdTe2", "space_group": "Immm", "property": "dielectric response", "method": {"name": "r²SCAN perturbation theory for the field, and r²SCAN+rVV10 finite displacements for the vibrations, at 0 K", "program": "dft", "known_error": "In our tests against measurements, in r²SCAN, electronic permittivities over 5, in transition metals' compounds, were typically 16% too high (12 crystals), and static ones under 20 in those compounds were 13% off (10, mostly measured at room temperature)."}, "notes": ["In our tests on crystals that have gaps under 1.5 eV and no Pb or Bi, the electronic permittivity was up to 40% off.", "The indices and the reflectance, at normal incidence, hold well below the gap and above the vibrations, and the polarisability is by Clausius and Mossotti's relation. A single permittivity is a mean over directions, and the single index and the reflectance follow from the mean electronic permittivity. The principal indices are listed lowest first, and the birefringence is their spread.", "Tensors have x along a and y in the plane of a and b, and a Born tensor is that of the atom at its site's listed position, with a row for each direction of the field.", "The listed frequencies are harmonic, at Γ and transverse, with each degenerate set given once. Stability away from Γ wasn't calculated.", "The values leave out spin–orbit coupling.", "The remaining notes are on the crystal's structure and ground state.", "Without spin–orbit coupling, a narrow gap in r²SCAN+rVV10 of a compound of Sb, Te, Hg or Tl can be too wide as well as too narrow.", "With spin–orbit coupling a gap in r²SCAN+rVV10 is usually too narrow, so it needn't be nearer the real one than the gap without."], "caution": "Some of these results are doubtful; see the notes after them.", "values": {"static_permittivity": 9.36, "electronic_permittivity": 6.65, "ionic_permittivity": 2.72, "refractive_index": 2.58, "principal_refractive_indices": [1.957, 2.41, 3.21], "birefringence": 1.253, "reflectance_below_the_gap": 0.194, "electronic_polarisability_Å3_per_formula_unit": 26.9, "static_permittivity_tensor": [[13.7, 0, 0], [0, 8.57, 0], [0, 0, 5.81]], "electronic_permittivity_tensor": [[10.3, 0, 0], [0, 5.81, 0], [0, 0, 3.83]], "born_charges_e": [{"site": "Rb", "mean": 1.2, "tensor": [[1.02, 0, 0], [0, 1.23, 0], [0, 0, 1.36]]}, {"site": "Pd", "mean": 0.35, "tensor": [[2.03, 0, 0], [0, -0.2, 0], [0, 0, -0.78]]}, {"site": "Te", "mean": -1.38, "tensor": [[-2.03, 0, 0], [0, -1.13, 0], [0, 0, -0.97]]}], "infrared_active_frequencies_cm-1": [59, 72, 87, 111, 194, 196], "permittivity_that_each_adds": [0.9, 0.91, 0.45, 0.21, 0.01, 0.23], "other_optical_frequencies_cm-1": [43, 50, 83, 93, 122, 148], "highest_polar_longitudinal_frequency_cm-1": 202}, "structure": {"cell": {"a": 4.028, "b": 8.082, "c": 10.614}, "sites": [["Rb", "4i", 0, 0, 0.3013], ["Pd", "2b", 0, 0.5, 0.5], ["Te", "4g", 0, 0.2155, 0]], "relaxed_in": "r²SCAN+rVV10", "starting_structure": "a calculated one from the Materials Project"}, "ground_state": {"method": "r²SCAN+rVV10", "program": "dft", "energy_above_hull_meV_per_atom": 0, "magnetic_order": "none"}, "notes_on_the_results": {"notes": ["The least direct gap is only 1.43 eV in r²SCAN+rVV10, whose gaps are usually too narrow, so the electronic permittivity and the figures that grow with it may be too large. In our tests r²SCAN's ε∞ was 7% above measurement in GaAs, but 29% in Cu₂O, whose band edge has d states.", "Of the 2.72 that the ions add to the mean permittivity, 0.91 comes from the vibration at 72 cm⁻¹ (kinetic energy 68% Rb, 19% Te and 14% Pd), 0.90 from that at 59 cm⁻¹ (68% Rb, 21% Te and 11% Pd) and 0.45 from that at 87 cm⁻¹ (61% Pd and 39% Rb). The polar vibrations' mean frequency, weighted by what each adds and taken over inverse squares, is 73 cm⁻¹.", "The lowest optical vibration's kinetic energy is 61% Te and 39% Rb, and the highest one's 69% Pd and 31% Te.", "The structure's symmetry forbids piezoelectricity."]}, "run_times": {"this_property": ["r²SCAN+rVV10 finite-difference Γ-point phonons with their ground state (5 atoms, 135 k-points): 25 s on 16 vCPUs (AMD EPYC).", "r²SCAN DFPT permittivity and Born charges with their ground state (5 atoms, 135 k-points, 648-point k-mesh for the density and further k-points of its own for the field's response): 38 s on 16 vCPUs (AMD EPYC).", "Together these used 17 vCPU-minutes."]}}